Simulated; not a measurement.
{"material": "amorphous In₆₅W₁₈Ge₁₁Si₆ oxide", "nominal_atomic_percent": {"Ge": 3.85, "In": 22.77, "O": 64.97, "Si": 2.1, "W": 6.3}, "how_its_cells_were_made": "The learned potential PET-MAD-S 1.6 cooled 6 melts of about 98 atoms (starting temperature 3000 to 3600 K) at 66 to 78 K/ps, with its pressure corrected to DFT's, to 45% of their starting temperature, and then to 300 K in a few ps. VASP, in r²SCAN+rVV10 without spin, then relaxed each glass's atoms and volume at 0 K. Springs kept the hot anions from pairing. So fast a quench leaves more disorder than a real glass has, and the composition may really crystallise or unmix.", "cell": "Number 6 of 6. One cell's values scatter about the glass's.", "atoms_in_the_cell": {"Ge": 4, "In": 22, "O": 63, "Si": 2, "W": 6}, "structure": {"method": "A learned potential's quench, last relaxed in r²SCAN+rVV10 by our DFT code.", "cubic_cell_side_angstrom": 11.043, "positions_angstrom": {"Ge": [[8.34, 2.67, 7.36], [2.19, 0.45, 0.07], [4.63, 5.4, 10.24], [1.87, 8.75, 9.54]], "In": [[5.35, 3.04, 8.58], [3.86, 3.95, 5.92], [1.54, 4.82, 9.21], [2.31, 9.67, 6.29], [7.79, 3.58, 0.02], [7.53, 9.32, 0.48], [4.54, 9.05, 1.22], [0.22, 7.25, 7.53], [10.09, 6.58, 0.09], [10.64, 9.25, 1.9], [8.24, 8.52, 8.05], [7.28, 6.49, 2.09], [6.97, 0.12, 8.83], [2.3, 6.69, 1.26], [10.73, 11.04, 7.65], [8.86, 5.4, 8.01], [0.31, 3.38, 6.6], [4.84, 8.75, 9.09], [0.83, 3.64, 1.59], [1.46, 5.95, 4.66], [7.68, 0.84, 3.06], [5.41, 0.91, 0.63]], "O": [[6.17, 4.67, 2.41], [3.98, 9.16, 5.12], [8.63, 10.29, 4.19], [9.46, 7.78, 6.26], [8.53, 4.06, 6.28], [8.39, 9.81, 9.71], [9.5, 11.04, 1.28], [1.74, 0.52, 7.33], [5.74, 1.5, 9.77], [3.64, 6.03, 4.55], [10.86, 0.68, 9.58], [0.58, 7.76, 0.88], [1.55, 6.99, 9.19], [2.96, 1.13, 9.67], [8.95, 8.06, 1.37], [8.22, 5.56, 3.8], [6.52, 10.56, 1.88], [10.12, 3.93, 2.71], [3.3, 8.24, 10.68], [7.25, 6.6, 7.61], [3.06, 9.26, 8.24], [0.23, 10.23, 5.56], [10.67, 4.82, 5.11], [10.94, 5.11, 7.86], [0.24, 1.93, 5.0], [8.25, 3.64, 8.88], [1.45, 7.65, 5.9], [5.61, 10.0, 10.56], [4.31, 2.68, 1.29], [9.9, 1.94, 7.28], [5.47, 4.63, 7.09], [6.05, 4.4, 10.12], [5.08, 7.16, 6.28], [0.67, 10.77, 2.85], [6.98, 2.28, 1.45], [1.51, 5.4, 2.69], [10.47, 8.31, 3.84], [2.0, 4.57, 6.2], [9.0, 10.16, 6.91], [1.92, 2.35, 2.91], [0.79, 5.1, 0.08], [5.0, 6.62, 8.89], [4.01, 5.72, 0.74], [5.87, 1.71, 3.66], [9.93, 2.96, 0.36], [2.7, 0.38, 4.83], [8.35, 1.36, 10.18], [3.57, 7.93, 2.72], [0.95, 1.59, 0.61], [6.17, 7.73, 0.84], [8.44, 5.46, 0.6], [1.37, 2.85, 8.39], [6.14, 7.58, 3.72], [9.54, 7.08, 9.09], [3.52, 11.03, 1.14], [0.49, 9.18, 8.33], [6.33, 9.43, 7.85], [8.46, 2.48, 4.18], [3.56, 4.37, 9.28], [3.77, 2.28, 7.36], [6.88, 1.75, 7.37], [1.34, 10.0, 10.76], [4.09, 3.56, 3.97]], "Si": [[5.7, 6.23, 7.4], [2.48, 1.67, 8.2]], "W": [[9.75, 9.28, 5.17], [1.34, 1.02, 3.92], [9.94, 1.2, 10.98], [5.29, 3.14, 2.71], [9.2, 4.15, 4.2], [4.51, 7.6, 4.42]]}}, "density": {"method": "The volume that VASP's r²SCAN+rVV10 gave after the learned potential's quench.", "known_error": "It was 4% from the measured density (root mean square) in 45 oxide glasses and dense films.", "g_per_cm3": 6.15}, "thermal_conductivity": {"method": "Calculated by the harmonic theory of Allen and Feldman, in r²SCAN+rVV10 without spin, by our plane-wave PAW DFT code. That relaxed the cell's atoms again at its volume, to 0.003 eV/Å, and found its force constants by perturbation theory, at 500 eV and Γ. They were interpolated to 4×4×4 wavevectors, with the long-ranged forces of the Born charges. A mode's diffusivity sums its couplings to the others by the heat flux, and we gave that sum's delta function a Gaussian's standard deviation of 1.1 meV, which is four spacings of the lower half of the modes. The modes have Bose–Einstein statistics, and the structure is frozen at every temperature. Anharmonicity, the long free paths of sound waves, any electrons' heat and a film's interfaces are left out.", "known_error": "It usually reads low, and it failed its check on films. For about 55 bulk oxide glasses at room temperature, it gave a median 0.8 of the measured value, and 0.65 to 1.1 for eight in ten. About a quarter of those were measured as diffusivities, which we multiplied by our own heat capacities. For 19 oxide and nitride films the median was 0.8 too, but that range was 0.5 to 1.6, and it predicted the changes between one laboratory's films no better than assuming none. In–Zn and In–Ga–Zn oxides read 0.45 to 0.75, and no oxide of Hf or Zr could be checked. Other temperatures are nearly unchecked, and the cold values can be much lower still, as Si₃N₄'s was at 100 K.", "at_300_k_w_per_m_k": 0.63, "along_x_y_and_z_at_300_k_w_per_m_k": [0.597, 0.678, 0.616], "by_temperature_w_per_m_k": {"100 K": 0.387, "150 K": 0.49, "200 K": 0.556, "250 K": 0.6, "300 K": 0.63, "400 K": 0.668, "500 K": 0.689, "600 K": 0.702}}, "dielectric_response": {"method": "Perturbation theory in r²SCAN+rVV10 by our DFT code, on a shifted 2×2×2 mesh, with the ions' part from the harmonic modes at Γ. One soft mode can dominate that part in a cell.", "known_error": "These weren't themselves checked against measurements. In 356 oxide cells both constants were a median 2% above those of a method in VASP, whose static constant erred by about 25% against measured oxides. That one was 1.6 to 1.8 times too high for five of nine films with much La or Zr, and only 0.4 to 0.6 of the four highest measured constants, those of Nb₂O₅, SrTa₂O₆, LaLuO₃ and a bismuth borate.", "electronic_dielectric_constant": 3.81, "static_dielectric_constant": 14.1, "mean_born_charges_e": {"Ge": 3.44, "In": 3.37, "O": -1.98, "Si": 3.53, "W": 4.93}}, "run_times": ["r²SCAN+rVV10 relaxation, perturbation theory with a field and Allen–Feldman sums in our DFT code (97 atoms): 548 s on 16 vCPUs (AMD EPYC)."]}